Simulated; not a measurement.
{"formula": "BaSrNi4V4O16", "space_group": "I-4c2", "property": "dielectric response", "method": {"name": "r²SCAN+U (U = 2.4 eV on Ni and 1 eV on V) finite displacements for the vibrations and the Born charges, by forces and Berry phases, and HSE06 perturbation theory for the electronic permittivity, at 0 K, in its magnetic order", "program": "dft", "known_error": "In our tests of this method on magnetic insulators in which HSE06 gave a value, most of them with a U, the electronic permittivity was typically 5% from the measured one (12 crystals, whose mean errors reached 10%), and the static one typically 7% (15, many measured at room temperature, whose mean errors reached 21%)."}, "notes": ["Perturbation theory here doesn't take r²SCAN with spin, so the electronic permittivity is HSE06's, on the same structure.", "The indices and the reflectance, at normal incidence, hold well below the gap and above the vibrations, and the polarisability is by Clausius and Mossotti's relation. A single permittivity is a mean over directions, and the single index and the reflectance follow from the mean electronic permittivity. The principal indices are listed lowest first, and the birefringence is their spread.", "Tensors have x along a and y in the plane of a and b, and a Born tensor is that of the atom at its site's listed position, with a row for each direction of the field. An element's sites are numbered in the structure's order.", "The listed frequencies are harmonic, at Γ and transverse, with each degenerate set given once. Stability away from Γ wasn't calculated.", "The remaining notes are on the crystal's structure and ground state.", "In our tests on oxides of divalent Mn or Ni, the gap in r²SCAN with a U was mostly too narrow, by up to 1.8 eV.", "r²SCAN+U can choose the wrong magnetic order, or give one to a crystal that really has none."], "caution": "Some of these results are doubtful; see the notes after them.", "structure": {"cell": {"a": 12.274, "c": 8.327}, "sites": [["Ba", "4b", 0, 0, 0], ["Sr", "4c", 0, 0.5, 0.25], ["Ni", "8e", 0.169, 0.169, 0.25], ["Ni", "8h", 0.168, 0.668, 0], ["V", "16i", 0.0798, 0.2524, 0.8744], ["O", "16i", 0.0023, 0.342, 0.472], ["O", "16i", 0.0029, 0.1645, 0.2748], ["O", "16i", 0.1592, 0.327, 0.7415], ["O", "16i", 0.1591, 0.1766, 0.0068]], "relaxed_in": "r²SCAN+U (U = 2.4 eV on Ni and 1 eV on V)", "starting_structure": "a calculated one from the Materials Project"}, "values": {"static_permittivity": null, "electronic_permittivity": 4.22, "ionic_permittivity": null, "refractive_index": 2.05, "principal_refractive_indices": [2.035, 2.063, 2.063], "birefringence": 0.029, "reflectance_below_the_gap": 0.119, "electronic_polarisability_Å3_per_formula_unit": 38.8, "static_permittivity_tensor": null, "electronic_permittivity_tensor": [[4.26, 0, 0], [0, 4.26, 0], [0, 0, 4.14]], "born_charges_e": [{"site": "Ba", "mean": 2.92, "tensor": [[3.06, -0.14, 0], [0.14, 3.06, 0], [0, 0, 2.62]]}, {"site": "Sr", "mean": 2.75, "tensor": [[2.9, -0.14, 0], [0.14, 2.9, 0], [0, 0, 2.45]]}, {"site": "Ni1", "mean": 2.36, "tensor": [[2.34, 0, 0.35], [0, 2.34, -0.35], [0.06, -0.06, 2.4]]}, {"site": "Ni2", "mean": 2.37, "tensor": [[2.34, 0.01, -0.34], [0.01, 2.34, 0.34], [-0.05, 0.05, 2.41]]}, {"site": "V", "mean": 3.82, "tensor": [[4.15, 0.02, -0.02], [0.06, 3.63, 0.2], [-0.01, -0.31, 3.69]]}, {"site": "O1", "mean": -1.85, "tensor": [[-2.28, -1.01, -0.71], [-0.89, -1.86, -0.54], [-0.69, -0.64, -1.41]]}, {"site": "O2", "mean": -1.88, "tensor": [[-2.24, 1.01, 0.73], [0.88, -1.93, -0.53], [0.7, -0.6, -1.46]]}, {"site": "O3", "mean": -1.93, "tensor": [[-2.06, -0.76, 1.19], [-0.54, -1.46, 0.66], [1.0, 0.83, -2.25]]}, {"site": "O4", "mean": -1.95, "tensor": [[-2.07, 0.71, -1.15], [0.45, -1.53, 0.64], [-0.99, 0.84, -2.24]]}], "infrared_active_frequencies_cm-1": [15, 68, 77, 95, 102, 109, 132, 141, 147, 148, 157, 165, 167, 179, 189, 197, 203, 209, 212, 220, 230, 234, 239, 252, 258, 266, 272, 285, 301, 308, 311, 318, 332, 347, 354, 361, 372, 372, 394, 398, 399, 401, 417, 431, 437, 439, 456, 752, 758, 767, 782, 791, 799, 802, 831, 834, 837, 873, 877], "permittivity_that_each_adds": null, "other_optical_frequencies_cm-1": [82, 84, 105, 130, 141, 151, 155, 159, 163, 171, 185, 189, 206, 209, 215, 224, 231, 234, 236, 239, 267, 269, 271, 294, 300, 316, 317, 339, 358, 359, 362, 371, 386, 396, 400, 413, 415, 420, 428, 433, 439, 439, 468, 745, 756, 756, 773, 786, 799, 839, 844, 869, 871, 894, 926], "highest_polar_longitudinal_frequency_cm-1": 915}, "ground_state": {"method": "r²SCAN+U", "program": "dft", "energy_above_hull_meV_per_atom": 0, "magnetic_order": "antiferromagnetic"}, "notes_on_the_results": {"notes": ["The static permittivity is too unsure to count as a result. A polar vibration, at 15 cm⁻¹, is too near zero to tell whether the crystal would distort, since for such a vibration a real frequency under 20 cm⁻¹ can't be told from an imaginary one. As calculated, the static permittivity would be 11.1 in the plane of a and b and 79.5 along c, with a mean of 33.9. The polar vibrations' mean frequency, weighted by what each adds and taken over inverse squares, is only roughly 16 cm⁻¹.", "The lowest optical vibration's kinetic energy is 45% Sr, 21% O and 20% V, and the highest one's 74% O and 26% V.", "The stiffness against its softest strain is too small, or too uncertain, to tell whether the structure is mechanically stable.", "For comparison, the crystal was relaxed again and calculated wholly in PBEsol, with a U of 6.2 eV on Ni and 2.4 eV on V. Its volume there is 0.6% smaller. Its gap on the k-mesh is then 3.15 eV. That gives a mean electronic permittivity of 4.68 and no firm static one, with the lowest vibration at 19i cm⁻¹. That relaxation, and any run in PBEsol with phonons or Berry phases, count in this record's times, but not in its values."]}, "run_times": {"this_property": ["r²SCAN+U finite-difference Γ-point phonons with their ground state (52 atoms, 3×3×3 k-mesh, spin-polarised): 30 min on 16 vCPUs (AMD EPYC).", "r²SCAN+U single point with Berry-phase polarisation, 41 runs (52 atoms, 3×3×3 k-mesh, spin-polarised): 41 s to 4.0 min each on 16 vCPUs, summing to 67 min.", "HSE06 single point (52 atoms, 4 k-points, spin-polarised): 59 s on 16 vCPUs (AMD EPYC 9R45).", "HSE06 DFPT permittivity and Born charges with their ground state (52 atoms, 4 k-points, further k-points of its own for the field's response, spin-polarised): 19 min on 32 vCPUs (Intel Xeon).", "PBEsol+U single point, 2 runs (52 atoms, spin-polarised): 16 s (3×3×3 k-mesh) and 32 s (81 k-points) on 16 vCPUs (AMD EPYC).", "PBEsol+U relaxation (52 atoms, 3×3×3 k-mesh, spin-polarised, 5 steps): 26 s on 16 vCPUs (AMD EPYC).", "PBEsol+U single point with band energies, 3 runs (52 atoms, 81 k-points, spin-polarised): from 72 s (bands at 14 k-points) to 3.3 min (bands at 34 k-points) on 16 vCPUs (Intel Xeon), summing to 6.8 min.", "PBEsol+U DFPT Γ-point phonons, permittivity and Born charges with their ground state (52 atoms, 3×3×3 k-mesh, further k-points of its own for the field's response, spin-polarised): 24 min on 16 vCPUs (Intel Xeon).", "Together these used 45 vCPU-hours."]}}